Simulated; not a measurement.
{"material": "amorphous Ge₄₀Si₂₃S₃₇", "nominal_atomic_percent": {"Ge": 40.0, "S": 37.0, "Si": 23.0}, "how_its_cells_were_made": "A learned potential (a NEP) cooled 6 melts of about 100 atoms (starting temperature 1200 K) at 0.7 K/ps, under 0.3 GPa, and another, PET-MAD, annealed them. VASP, in r²SCAN+rVV10 without spin, then relaxed each glass's atoms and volume at 0 K. The melts were cooled under a load, which was chosen to bring six trial glasses near their measured densities. So fast a quench leaves more disorder than a real glass has, and the composition may really crystallise or unmix.", "cell": "Number 4 of 6. One cell's values scatter about the glass's.", "atoms_in_the_cell": {"Ge": 40, "S": 37, "Si": 23}, "structure": {"method": "A learned potential's quench, last relaxed in r²SCAN+rVV10 by our DFT code.", "cubic_cell_side_angstrom": 13.361, "positions_angstrom": {"Ge": [[6.32, 11.33, 2.45], [2.68, 0.42, 1.72], [6.88, 4.01, 10.62], [6.4, 10.28, 0.22], [6.37, 6.13, 5.6], [4.82, 0.47, 12.1], [12.33, 3.95, 12.92], [7.69, 0.65, 10.06], [10.53, 2.02, 13.02], [5.65, 9.0, 8.46], [5.23, 6.88, 9.62], [8.6, 0.34, 12.28], [6.66, 1.14, 0.22], [4.73, 7.73, 11.88], [12.41, 0.45, 0.03], [2.6, 4.06, 0.52], [11.71, 6.28, 12.42], [11.16, 9.92, 9.87], [2.89, 6.49, 13.08], [1.43, 9.37, 8.1], [10.12, 10.28, 7.63], [0.74, 1.43, 11.91], [6.53, 7.74, 0.19], [7.88, 9.98, 8.7], [4.34, 11.4, 12.79], [3.55, 10.18, 9.11], [4.35, 1.51, 3.09], [2.92, 1.76, 12.92], [10.18, 10.83, 0.44], [5.57, 1.9, 9.95], [13.21, 8.45, 10.02], [7.53, 1.39, 4.25], [0.19, 5.43, 3.53], [1.43, 8.49, 11.96], [8.32, 11.21, 12.38], [7.95, 7.35, 11.41], [7.51, 6.0, 9.23], [4.48, 3.79, 2.13], [0.54, 1.5, 1.68], [9.66, 12.76, 7.31]], "S": [[13.15, 7.49, 2.5], [8.01, 2.61, 7.3], [10.09, 5.09, 7.18], [6.03, 12.68, 6.91], [5.68, 4.7, 12.48], [10.91, 2.72, 9.32], [4.23, 10.78, 3.17], [3.3, 12.42, 9.19], [6.37, 6.86, 3.36], [7.92, 3.61, 3.97], [1.94, 8.64, 5.98], [10.12, 8.76, 1.22], [2.78, 12.78, 5.64], [11.81, 11.97, 10.64], [9.21, 7.55, 5.01], [0.32, 3.47, 11.16], [1.74, 2.69, 4.95], [12.26, 7.62, 6.12], [4.71, 2.47, 6.64], [9.93, 2.34, 1.81], [5.41, 8.42, 6.24], [9.48, 0.03, 5.03], [0.18, 4.41, 7.63], [3.12, 7.22, 1.95], [11.23, 10.47, 4.27], [7.66, 10.41, 4.08], [9.17, 5.79, 1.41], [8.92, 3.85, 11.83], [12.12, 6.49, 10.17], [0.35, 11.32, 7.55], [1.18, 10.46, 1.89], [11.32, 4.83, 3.98], [11.93, 2.04, 6.08], [3.81, 5.65, 5.16], [3.24, 6.49, 8.39], [1.33, 1.34, 8.28], [9.76, 12.45, 2.0]], "Si": [[7.56, 12.31, 8.38], [10.81, 6.16, 5.48], [6.39, 0.37, 2.45], [3.43, 9.67, 11.42], [9.44, 11.53, 3.85], [10.67, 8.97, 5.7], [6.38, 3.46, 0.69], [11.57, 3.62, 7.5], [9.36, 1.46, 8.57], [12.2, 11.54, 12.71], [6.51, 1.33, 6.42], [0.19, 9.79, 0.09], [12.11, 8.04, 0.77], [9.35, 5.83, 12.6], [3.53, 7.37, 6.48], [1.92, 12.76, 7.6], [3.05, 11.44, 1.49], [3.43, 1.42, 5.27], [8.91, 9.49, 10.79], [0.39, 3.89, 1.54], [4.47, 6.01, 3.06], [8.41, 3.84, 1.83], [0.54, 2.53, 6.69]]}}, "density": {"method": "The volume that VASP's r²SCAN+rVV10 gave after the learned potential's quench.", "known_error": "It was about 4% under the measured density in 32 chalcogenide glasses and films.", "g_per_cm3": 3.3}, "thermal_conductivity": {"method": "Calculated by the harmonic theory of Allen and Feldman, in r²SCAN+rVV10 without spin, by our plane-wave PAW DFT code. That relaxed the cell's atoms again at its volume, to 0.003 eV/Å, and found its force constants by perturbation theory, at 300 eV and Γ. They were interpolated to 4×4×4 wavevectors. The long-ranged forces of the Born charges are left out in this cell, where the filled and empty levels at that k-point, which may be a defect's, lie within 0.5 eV, and the levels there are smeared by 0.05 eV. A mode's diffusivity sums its couplings to the others by the heat flux, and we gave that sum's delta function a Gaussian's standard deviation of 0.67 meV, which is four spacings of the lower half of the modes. The modes have Bose–Einstein statistics, and the structure is frozen at every temperature. Anharmonicity, the long free paths of sound waves, any electrons' heat and a film's interfaces are left out.", "known_error": "It usually reads low, and it failed its check on changes. For about 35 chalcogenide glasses and films at room temperature, it gave a median of about 0.75 of the measured value, and 0.6 to 1.15 for eight in ten. Most bulk selenides read about 0.7, as did Ge₂Sb₂Te₅, the best-measured film, while one laboratory's films and two Te-rich glasses mostly read high. It followed the changes among bulk Ge–Ga–Se glasses, but among like tellurides it did worse than assuming none. Other temperatures are unchecked, and many such glasses soften or crystallise below 600 K.", "at_300_k_w_per_m_k": 0.285, "along_x_y_and_z_at_300_k_w_per_m_k": [0.303, 0.307, 0.245], "by_temperature_w_per_m_k": {"100 K": 0.23, "150 K": 0.26, "200 K": 0.273, "250 K": 0.281, "300 K": 0.285, "400 K": 0.29, "500 K": 0.292, "600 K": 0.293}}, "run_times": ["r²SCAN+rVV10 relaxation, perturbation theory and Allen–Feldman sums in our DFT code (100 atoms): 418 s on 16 vCPUs (AMD EPYC)."]}